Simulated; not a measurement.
{"formula": "AgMn(IO3)4", "space_group": "P-1", "property": "electric field gradients and quadrupole couplings", "method": {"name": "r²SCAN+rVV10", "program": "dft", "known_error": "In our tests on 74 crystals, none a known magnet or with a U, 83 quadrupole couplings lay typically 10% from the measured ones, but small ones can be far off, and in four salts with nearly degenerate d orbitals Fe's Mössbauer splittings were mostly 1.6 to 3 times too large."}, "notes": ["The gradients are for atoms at rest. Vzz is the tensor's principal value of largest size. A coupling is the size of eQVzz/h, for the isotope's tabulated quadrupole moment Q (Stone, IAEA, INDC(NDS)-0833, 2021). A site's number counts its element's sites in the structure's order.", "Spin–orbit coupling is left out, which can move the gradients at and beside I. In our tests it moved some heavy elements' by next to nothing, and Bi's in Bi₂Se₃ by over half.", "The gradients are those of the magnetic state, whose order, uneven filling of the orbitals or slight distortion can give a site a gradient or an asymmetry that the structure's symmetry forbids. Where it makes a site's atoms differ, the largest is given. An NQR line leaves out the hyperfine field of that order, which would split it.", "The remaining notes are on the crystal's structure and ground state.", "Without a U, the gap in r²SCAN+rVV10 of a compound with moments on an open d shell can be several times too narrow.", "r²SCAN+rVV10 can choose the wrong magnetic order, or give one to a crystal that really has none."], "caution": "Some of these results are doubtful; see the notes after them.", "structure": {"cell": {"a": 6.995, "b": 7.587, "c": 10.174, "alpha": 89.85, "beta": 103.12, "gamma": 100.5}, "sites": [["Ag", "2i", 0.1072, 0.1464, 0.4188], ["Mn", "2i", 0.4184, 0.0062, 0.7237], ["I", "2i", 0.1542, 0.3146, 0.7522], ["I", "2i", 0.2403, 0.7692, 0.0156], ["I", "2i", 0.2923, 0.2755, 0.1411], ["I", "2i", 0.3515, 0.6599, 0.4917], ["O", "2i", 0.0627, 0.2851, 0.1939], ["O", "2i", 0.1032, 0.7192, 0.238], ["O", "2i", 0.1152, 0.3892, 0.5795], ["O", "2i", 0.1594, 0.0791, 0.7013], ["O", "2i", 0.1832, 0.1528, 0.9809], ["O", "2i", 0.2185, 0.5301, 0.9922], ["O", "2i", 0.2667, 0.8118, 0.6002], ["O", "2i", 0.3343, 0.0753, 0.246], ["O", "2i", 0.3793, 0.831, 0.8865], ["O", "2i", 0.4573, 0.1737, 0.5562], ["O", "2i", 0.4667, 0.7875, 0.1579], ["O", "2i", 0.4743, 0.4312, 0.3734]], "relaxed_in": "r²SCAN+rVV10", "starting_structure": "a measured one from the Crystallography Open Database"}, "values": {"sites": {"Ag": {"Vzz_1e21_V_per_m2": 5.59, "asymmetry": 0.86}, "Mn": {"Vzz_1e21_V_per_m2": -3.94, "asymmetry": 0.07, "isotope": "55Mn", "quadrupole_coupling_size_MHz": 31.4, "highest_NQR_line_MHz": 9.41}, "I1": {"Vzz_1e21_V_per_m2": -52.0, "asymmetry": 0.16, "Vzz_axis": "at 52° to its shortest bond (to O)", "isotope": "127I", "quadrupole_coupling_size_MHz": 865, "highest_NQR_line_MHz": 258}, "I2": {"Vzz_1e21_V_per_m2": -53.3, "asymmetry": 0.23, "Vzz_axis": "at 51° to its shortest bond (to O)", "isotope": "127I", "quadrupole_coupling_size_MHz": 886, "highest_NQR_line_MHz": 263}, "I3": {"Vzz_1e21_V_per_m2": -56.0, "asymmetry": 0.26, "Vzz_axis": "at 54° to its shortest bond (to O)", "isotope": "127I", "quadrupole_coupling_size_MHz": 931, "highest_NQR_line_MHz": 276}, "I4": {"Vzz_1e21_V_per_m2": -57.0, "asymmetry": 0.23, "Vzz_axis": "at 54° to its shortest bond (to O)", "isotope": "127I", "quadrupole_coupling_size_MHz": 949, "highest_NQR_line_MHz": 282}, "O1": {"Vzz_1e21_V_per_m2": 14.3, "asymmetry": 0.38, "isotope": "17O", "quadrupole_coupling_size_MHz": 8.84, "highest_NQR_line_MHz": 2.58}, "O2": {"Vzz_1e21_V_per_m2": 15.1, "asymmetry": 0.1, "isotope": "17O", "quadrupole_coupling_size_MHz": 9.35, "highest_NQR_line_MHz": 2.8}, "O3": {"Vzz_1e21_V_per_m2": 13.3, "asymmetry": 0.27, "isotope": "17O", "quadrupole_coupling_size_MHz": 8.25, "highest_NQR_line_MHz": 2.44}, "O4": {"Vzz_1e21_V_per_m2": 13.4, "asymmetry": 0.65, "isotope": "17O", "quadrupole_coupling_size_MHz": 8.27, "highest_NQR_line_MHz": 2.32}, "O5": {"Vzz_1e21_V_per_m2": 14.1, "asymmetry": 0.31, "isotope": "17O", "quadrupole_coupling_size_MHz": 8.72, "highest_NQR_line_MHz": 2.57}, "O6": {"Vzz_1e21_V_per_m2": 15.5, "asymmetry": 0.21, "isotope": "17O", "quadrupole_coupling_size_MHz": 9.58, "highest_NQR_line_MHz": 2.85}, "O7": {"Vzz_1e21_V_per_m2": 13.2, "asymmetry": 0.32, "isotope": "17O", "quadrupole_coupling_size_MHz": 8.18, "highest_NQR_line_MHz": 2.41}, "O8": {"Vzz_1e21_V_per_m2": 12.8, "asymmetry": 0.52, "isotope": "17O", "quadrupole_coupling_size_MHz": 7.93, "highest_NQR_line_MHz": 2.27}, "O9": {"Vzz_1e21_V_per_m2": 14.2, "asymmetry": 0.15, "isotope": "17O", "quadrupole_coupling_size_MHz": 8.8, "highest_NQR_line_MHz": 2.63}, "O10": {"Vzz_1e21_V_per_m2": 15.0, "asymmetry": 0.25, "isotope": "17O", "quadrupole_coupling_size_MHz": 9.3, "highest_NQR_line_MHz": 2.76}, "O11": {"Vzz_1e21_V_per_m2": 13.3, "asymmetry": 0.55, "isotope": "17O", "quadrupole_coupling_size_MHz": 8.23, "highest_NQR_line_MHz": 2.35}, "O12": {"Vzz_1e21_V_per_m2": 14.4, "asymmetry": 0.34, "isotope": "17O", "quadrupole_coupling_size_MHz": 8.89, "highest_NQR_line_MHz": 2.61}}}, "ground_state": {"method": "r²SCAN+rVV10", "program": "dft", "energy_above_hull_meV_per_atom": 6, "magnetic_order": "antiferromagnetic"}, "notes_on_the_results": {"notes": ["By Löwdin's projections, I2's p orbital along the axis of Vzz holds 1.11 electrons, and the two across it 0.84 each on average; I3's p orbital along the axis of Vzz holds 1.15 electrons, and the two across it 0.85 each on average; I4's p orbital along the axis of Vzz holds 1.14 electrons, and the two across it 0.84 each on average. These counts move charge from anions to cations, so they compare only between sites with like neighbours, and to about 0.03 electron. They can explain a change of tens of percent in a gradient, but no smaller one.", "Where the asymmetry is near 1, Vzz's sign and axis say little."]}, "run_times": {"this_property": ["r²SCAN+rVV10 single point with electric field gradients (72 atoms, 45 k-points, spin-polarised): 6.7 min on 16 vCPUs (AMD EPYC).", "r²SCAN+rVV10 single point (72 atoms, 45 k-points, spin-polarised): 9.1 min on 16 vCPUs (AMD EPYC).", "Together these used 4.2 vCPU-hours."]}}